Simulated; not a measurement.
{"formula": "Rb2RuBr2F4", "space_group": "P-1", "property": "Mössbauer parameters", "of": {"nucleus": "99Ru"}, "method": {"name": "r²SCAN", "program": "dft", "known_error": "In our tests its isomer shifts missed 11 measured ones by 0.06 mm/s on average, of a range of 1.9."}, "notes": ["The parameters are for atoms at rest. Velocities are for the γ ray of 89.4 keV. The coupling is eQVzz, for the excited level's tabulated quadrupole moment Q of +231 mb (Stone, IAEA, INDC(NDS)-0833, 2021).", "The hyperfine field rests on the calculated magnetic order, leaves out its orbital and dipolar parts, which can be as large, and isn't given as a value. In our tests on two oxides, with parallel spins, it was 0.9 and 2.9 times the measured one.", "The isomer shift is against Ru metal, from the density at the nucleus by a straight line that is fitted to the measured shifts of 11 sites. Four of those are complex ions, which we calculated in salts of our own choice. We haven't compared this nucleus's calculated couplings with measured ones.", "The gradients are those of the magnetic state, whose order, uneven filling of the orbitals or slight distortion can give a site a gradient or an asymmetry that the structure's symmetry forbids.", "The gradient at Ru depends on how its open d shell is filled, which spin–orbit coupling, left out here, can change. In our tests on four salts of Fe with nearly degenerate d orbitals, the splittings were mostly 1.6 to 3 times too large.", "The remaining notes are on the crystal's structure and ground state.", "r²SCAN can choose the wrong magnetic order, or give one to a crystal that really has none."], "caution": "The crystal's structure or ground state is in some doubt; see the notes after the results.", "structure": {"cell": {"a": 6.18, "b": 6.695, "c": 6.753, "alpha": 115.5, "beta": 95.33, "gamma": 116.01}, "sites": [["Rb", "2i", 0.2644, 0.5495, 0.8103], ["Ru", "1a", 0, 0, 0], ["Br", "2i", 0.2717, 0.0512, 0.3365], ["F", "2i", 0.1979, 0.3781, 0.1328], ["F", "2i", 0.2348, 0.9765, 0.8424]], "relaxed_in": "r²SCAN", "starting_structure": "a calculated one from the Alexandria database"}, "values": {"sites": {"Ru": {"isomer_shift_mm_per_s": -0.32, "quadrupole_coupling_mm_per_s": 1.42, "Vzz_1e21_V_per_m2": 18.4, "asymmetry": 0.26, "Vzz_axis": "at 16° to its shortest bond (to F)", "contact_hyperfine_field_T": null}}}, "ground_state": {"method": "r²SCAN", "program": "dft", "energy_above_hull_meV_per_atom": 29, "magnetic_order": "antiferromagnetic"}, "notes_on_the_results": {"notes": ["At Ru the calculation gives a contact hyperfine field of size 40.2 T.", "By Löwdin's projections, Ru's d orbitals hold 6.13 electrons, and dxy + dx²−y² − (dxz + dyz)/2 − dz² is +0.82, with z along the axis of Vzz. These counts move charge from anions to cations, so they compare only between sites with like neighbours, and to about 0.03 electron. A positive imbalance makes Vzz more positive, but uneven p orbitals, which aren't counted, often outweigh it.", "The remaining notes are on the crystal's structure and ground state.", "The crystal's relaxation began in space group I4/mmm with 9 atoms in the primitive cell, and didn't keep that symmetry.", "Without a U, the gap in r²SCAN of a compound with moments on an open d shell can be several times too narrow.", "The ground state leaves out spin–orbit coupling, which is strong on Ru, and can change or remove the moments, and with them the order and any gap."]}, "run_times": {"this_property": ["r²SCAN single point with electric field gradients (36 atoms, 54 k-points, spin-polarised): 96 s on 16 vCPUs (Intel Xeon).", "r²SCAN single point (36 atoms, 54 k-points, spin-polarised): 2.2 min on 16 vCPUs (Intel Xeon).", "Together these used 60 vCPU-minutes."]}}